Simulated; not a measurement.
{"formula": "KCa4(BO3)3", "space_group": "Ama2", "property": "point defect", "of": {"defect": "Be on B's site", "site": ["B", "4b", 0.25, 0.3267, 0.8184]}, "method": {"name": "r²SCAN supercell at one k-point, searched from several starting structures in PBEsol, corrected for its size, and set against HSE06's band edges", "program": "VASP 6.6.1, with our DFT code for the band edges and the permittivity, and pydefect 0.10.1 for the correction", "known_error": "Twenty-four acceptors' levels were 0.26 eV from measured ones on average, and mostly too deep; formation energies were 0.5 eV off for Schottky and Frenkel pairs, nearly all in halides, and a like calculation of neutral oxygen vacancies was 0.8 eV off."}, "notes": ["The remaining notes are on the crystal's structure and ground state.", "The gap in r²SCAN is typically 20 to 30% too narrow, by our tests."], "caution": "Some of these results are doubtful; see the notes after them.", "structure": {"cell": {"a": 10.602, "b": 11.477, "c": 6.508}, "sites": [["K", "4b", 0.25, 0.0812, 0.0005], ["Ca", "4a", 0, 0, 0.469], ["Ca", "4b", 0.25, 0.3468, 0.2413], ["Ca", "8c", 0.0288, 0.2866, 0.6102], ["B", "4a", 0, 0, 0.8963], ["B", "4b", 0.25, 0.1211, 0.4438], ["B", "4b", 0.25, 0.3267, 0.8184], ["O", "4a", 0, 0, 0.1063], ["O", "4b", 0.25, 0.0342, 0.586], ["O", "4b", 0.25, 0.3523, 0.6134], ["O", "8c", 0.0264, 0.3983, 0.2909], ["O", "8c", 0.1376, 0.1657, 0.3636], ["O", "8c", 0.1379, 0.3087, 0.924]], "relaxed_in": "r²SCAN", "starting_structure": "a measured one from the Crystallography Open Database"}, "values": {"host_band_gap_eV": 6.49, "stable_charges": [1, 0, -1], "transition_levels": [{"charges": "+1/0", "above_valence_band_eV": 0.91, "below_conduction_band_eV": 5.57}, {"charges": "0/-1", "above_valence_band_eV": 0.95, "below_conduction_band_eV": 5.54}], "formation_energy_with_fermi_level_at_valence_band_top_eV": {"+1": 0.91, "0": 1.82, "-1": 2.77}, "formation_energy_with_fermi_level_in_mid_gap_eV": -0.48, "growth_for_these_energies": {"favours_the_defect": "most", "chemical_potentials_from_elements_at_0_K_eV": {"Be": -4.86, "B": -6.13}, "in_equilibrium_with": ["O₂ gas at 1000 K and 1 bar", "solid KCaBO₃ from Alexandria", "solid BeO from the Materials Project", "solid CaO from the Materials Project"]}, "unpaired_electrons": {"+1": 0, "0": 1, "-1": 0}, "capture_of_a_carrier": {"charge_before": 0, "captures": "electron", "zero_phonon_line_eV": 5.54, "relaxation_energy_eV": 1.92, "mean_phonon_energy_meV": 57, "huang_rhys_factor": 33.6, "classical_barrier_to_nonradiative_capture_eV": 1.7, "emission_peak_if_radiative_eV": 3.62, "emission_width_at_300_K_eV": 0.87}}, "ground_state": {"method": "r²SCAN", "program": "our DFT code", "energy_above_hull_meV_per_atom": 0, "magnetic_order": "none"}, "notes_on_the_results": {"notes": ["Charges from +1 to −1 were calculated, in a supercell of 102 atoms whose images lie 10.6 Å apart. There, at one mean-value k-point, away from Γ, VASP relaxed 14 defect structures with PBEsol, and then, with r²SCAN, the best at each charge that the defect held. A relaxation stops, often at its first step in the second functional, once it is predicted to gain under 4 meV more in the first or 8 meV in the second, and that gain is counted. One that runs out of steps may have up to 50 meV left. The size correction (after Kumagai and Oba) uses a static permittivity of 9 to 25 by axis. Of three sites it is on the one that is lowest at a charge of −1, by 0.08 and 0.13 eV in PBEsol. Its other charges were started only there, and on another site its levels may differ.", "Aligned by the mean electrostatic potential, HSE06's valence-band top lies 0.81 eV below r²SCAN's, and its conduction-band bottom 0.26 eV above r²SCAN's, whose gap is 5.42 eV with the supercell's settings. Unless it is said below, a deep level stays put while those edges move, so its depth changes by that edge's shift.", "At a charge of −1, it has 3 O at 1.52 Å, where B had 3 O at 1.38 Å. At a charge of 0, with one unpaired electron and 90% of the atoms' spin on two O, it has 4 O at 1.56 to 1.76 Å, where B had 3 O at 1.38 Å, and lies 0.6 Å off the site. At a charge of +1, it has 4 O at 1.51 to 1.62 Å, where B had 3 O at 1.38 Å, and lies 0.9 Å off the site, and two O have formed a bond of 1.54 Å.", "At a charge of 0 the defect can capture an electron from the conduction-band bottom, which frees 5.54 eV. The atoms then move, by 4.1 amu^½ Å in mass-weighted distance, and give 1.92 eV to phonons, so the emission peaks at 3.62 eV. Of that relaxation, 0.48 eV is the correction for the cell's size, mostly for the ions' polarisation beyond it. The motion and its forces are only those within the cell. By the forces that set off that motion, the phonons' mean energy is 57 meV, and so the Huang–Rhys factor is 34. That makes the band 0.78 eV wide at half its height in the cold, and 0.87 eV at 300 K. The two states' parabolas cross 1.7 eV up, which is the classical barrier to capture without light. Any error in HSE06's gap passes into these energies. Stiff modes rule the phonons' mean energy, so the Huang–Rhys factor is a lower bound. The electron is taken from its band's edge, though by this method it first traps itself in this crystal, by 0.70 eV, which would lower the zero-phonon line by as much. In our tests in GaN, this method's emission peaks were 0.15 to 0.9 eV too low.", "At a charge of +1 at least one starting structure didn't settle, or rearranged the whole cell, and is left out.", "O₂ is taken as no richer than at 1000 K and 1 bar, and all else is at 0 K. With the Fermi level less than 3.72 eV below the conduction-band bottom its energy is below zero, so it would form until it had pushed the Fermi level back.", "By this method, the last hole at a charge of +1 is bound hardly more deeply, if at all, than one that traps itself in the perfect crystal, which gains 1.16 eV with its self-interaction avoided. So it may belong or pass to the host, and that charge may not be stable. The charge 0 is stable by only 0.02 eV, which is within this method's error, so it may not be stable at all. This Be has no valence electron left to give once the defect's charge is −1, so at +1 the further holes are on the host's atoms. Only the nearest neighbours are listed, so longer bonds may be left out. HSE06 often makes so wide a gap too narrow, by a few tenths of an eV or, in the widest, by over 2 eV, so levels may lie further from one edge or both than is given, and one just inside the true gap may be missed. The edges' error also passes into the formation energies of charged states, and of those with a shallow or localised carrier."]}, "run_times": {"this_property": ["Our DFT code, r²SCAN single point (34 atoms, 24 k-points): 20 s on 4 vCPUs (AMD EPYC).", "Our DFT code, HSE06 single point with band energies (34 atoms, 18 k-points, bands at 3 k-points): 2.5 min on 16 vCPUs (AMD EPYC).", "Our DFT code, r²SCAN single point with band energies (34 atoms, 75 k-points, bands at 4 k-points): 12 s on 16 vCPUs (AMD EPYC).", "Our DFT code, r²SCAN DFPT Γ-point phonons, permittivity and Born charges with their ground state (34 atoms, 24 k-points, further k-points of its own for the field's response): 1.7 min on 16 vCPUs (AMD EPYC).", "pydefect, finite-size charge corrections, 14 runs: 2 to 4 s each on 4 vCPUs, summing to 39 s.", "Its runs, timed or not, include those on the perfect crystal, and any on an element, but not those behind its hull of competing phases."]}}